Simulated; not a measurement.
{"formula": "V3Au", "space_group": "Pm-3n", "property": "phonon-limited electrical resistivity", "method": {"name": "An attempt at harmonic phonons and their coupling to each spin's electrons by linear response in PBEsol, without spin–orbit coupling, and then at the Boltzmann equation with the spins held as they came out, whose result our own script scales to the converged plasma energies", "program": "dft"}, "notes": ["Magnons and disorder of the spins are left out. They add to the resistivity and mix the two spins' currents, the more so the nearer the ordering temperature is, which isn't calculated here. Spin–orbit coupling, which mixes the spins, is left out too, and may matter with Au.", "These numbers are for spins that are held in order, which can itself make directions differ. If the real crystal orders only below 300 K, or not at all, then at 300 K its current isn't polarised, and any disordered moments may scatter more than the phonons do.", "It's in PBEsol since we don't run r²SCAN's linear response on magnets.", "The remaining notes are on the crystal's structure and ground state.", "r²SCAN can give a metal moments that are too large, or that the real one lacks, and can choose the wrong order."], "caution": "Some of these results are doubtful; see the notes after them.", "values": {"resistivity_300K_microohm_cm": null}, "structure": {"cell": {"a": 4.884}, "sites": [["V", "6c", 0.25, 0, 0.5], ["Au", "2a", 0, 0, 0]], "relaxed_in": "r²SCAN", "starting_structure": "a calculated one from the Materials Project"}, "ground_state": {"method": "r²SCAN", "program": "dft", "energy_above_hull_meV_per_atom": 0, "magnetic_order": "antiferromagnetic"}, "notes_on_the_results": {"notes": ["No value is given. PBEsol loses or turns 100% of its moments, so the response would be of another state than the ground state's. Either state may be the real one.", "Its moments change by 100% with the smearing and k-points of the linear response, so they are too fragile for it. Its electrons' mean free path would be only a few atomic spacings, where the Boltzmann equation fails. The run's numbers follow all the same. They may be far off.", "The DFT code relaxed the crystal again in PBEsol, starting from the ground state's magnetic order, where its volume is 4.5% smaller. The moments within its atoms' spheres are 86% below the ground state's, and its net moment is 0.60 μB per formula unit, against the ground state's 0.00. Linear response gave its harmonic phonons and their coupling to each spin's electrons, on a mesh that stands for a supercell 14 Å wide.", "With the spins held as they came out, the Boltzmann equation gives a perfect crystal 280 μΩ cm from phonons at 300 K. The mean free path, weighted by the current, comes out at 0.504 nm, far over the 0.161 that λ_tr and the carriers' speeds give, so it isn't among the values. A few carriers with next to nowhere to scatter to probably swamp its mean, and may make the resistivity too low. The main carriers' path is so short that a real crystal's resistivity would begin to saturate.", "Carriers, in PBEsol: those of each spin have a plasma energy of 2.13 eV and 1.43 states per eV per atom, with λ = 3.15 and λ_tr = 3.42. λ_tr counts each collision by how much it turns the current.", "The two spins conduct alike along every direction, so the current isn't polarised.", "By Drude's formula, the resistivity is scaled from the plasma energies on the Fermi surface's mesh to the converged ones. On half as many points along each axis of that mesh, it differs by 7%. For a spin that carries much of the current, the density of states on the mesh for the Fermi surface is 8% above the converged one, so λ is probably about as much too high. The phonons' own mesh wasn't refined. The phonons were calculated directly at none of the wavevectors that would double the primitive cell, so an instability there could be missed.", "The remaining notes are on the crystal's structure and ground state.", "In its magnetic order, a distortion strains the crystal by up to 0.6%, which is averaged out in the structure that is given."], "on_the_method": {"known_error": "It leaves out magnons and disorder of the spins, and in our tests it gave 0.24 to 0.79 times the measured resistivities of seven magnets that are ordered at 300 K, and Fe's current a polarisation of 21%, against 77% measured in a film (arXiv:2412.20531). Those runs had passed the checks that this one failed."}}, "run_times": {"this_property": ["PBEsol single point, 2 runs (8 atoms, spin-polarised): 18 s (864 k-points) and 37 s (108 k-points) on 4 vCPUs (Intel Xeon).", "PBEsol relaxation (8 atoms, 500 k-points, spin-polarised, 6 steps): 18 s on 16 vCPUs (Intel Xeon).", "PBEsol DFPT electron–phonon coupling with its ground state and Boltzmann resistivity (8 atoms, 6×6×6 k-mesh, 3×3×3 q-mesh, 18×18×18 fine k- and q-mesh, spin-polarised): 34 min on 60 vCPUs (Intel Xeon).", "Together these used 34 vCPU-hours."]}}